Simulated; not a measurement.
{"formula": "PbAs2O6", "space_group": "P-31m", "property": "point defect", "of": {"defect": "interstitial O"}, "method": {"name": "DD-RSH-CAM supercell at one k-point, with the atoms held where r²SCAN left them after a search in PBEsol, and corrected for its size", "program": "VASP 6.6.1, with our DFT code for the band gap and the permittivities, and pydefect 0.10.1 for the correction"}, "notes": ["Charges from +4 to −2 were calculated, in a supercell of 72 atoms whose images lie 9.8 Å apart. There, at one mean-value k-point, away from Γ, VASP relaxed 22 defect structures with PBEsol, and then, with r²SCAN, the best at each charge that the defect held. A relaxation stops, often at its first step in the second functional, once it is predicted to gain under 4 meV more in the first or 8 meV in the second, and that gain is counted. One that runs out of steps may have up to 50 meV left. The size correction (after Kumagai and Oba) uses a static permittivity of 15 to 26 by axis.", "VASP then ran DD-RSH-CAM on seven of the defect's structures and on the perfect cell, with the atoms held. Those are the states that were stable in r²SCAN or might become so, and the hybrid hasn't tested any other charge. The valence-band top is the perfect cell's highest level, moved by r²SCAN's step from its k-point to the true top, and the gap of 5.0 eV is DD-RSH-CAM's by our DFT code. These values leave out spin–orbit coupling, which narrows the ground state's gap by 0.17 eV. DD-RSH-CAM's share of exact exchange falls from 100% at short range to 24% at long range, which is the inverse of the crystal's electronic permittivity, and is half way between at 0.3 Å.", "Each charge's spin was chosen at a k-point that splits degenerate levels, and in PBEsol unless another came close there, so a higher one may be the true one. Only its likeliest places were calculated, so a lower one may have been missed. Only the nearest neighbours are listed, so longer bonds may be left out.", "In our tests on nine oxides of Zn, Cd or main-group metals, DD-RSH-CAM's gap was always wider than the measured one, by 0.7 eV on average. So this gap may be too wide, and levels may lie nearer one edge or both than is given.", "The remaining notes are on the crystal's structure and ground state.", "The gap in r²SCAN is typically 20 to 30% too narrow, by our tests.", "With spin–orbit coupling a gap in r²SCAN is usually too narrow, so it needn't be nearer the real one than the gap without."], "caution": "Some of these results are doubtful; see the notes after them.", "structure": {"cell": {"a": 4.889, "c": 5.528}, "sites": [["Pb", "1a", 0, 0, 0], ["As", "2d", "1/3", "2/3", 0.5], ["O", "6k", 0.3841, 0, 0.3127]], "relaxed_in": "r²SCAN", "starting_structure": "a calculated one from the Materials Project"}, "values": {"host_band_gap_eV": 4.96, "stable_charges": null, "transition_levels": [{"charges": "+3/+1", "above_valence_band_eV": null, "below_conduction_band_eV": null}, {"charges": "+1/0", "above_valence_band_eV": 0.98, "below_conduction_band_eV": 3.98}, {"charges": "0/-1", "above_valence_band_eV": 2.76, "below_conduction_band_eV": 2.2}, {"charges": "-1/-2", "above_valence_band_eV": 3.26, "below_conduction_band_eV": 1.69}]}, "ground_state": {"method": "r²SCAN", "program": "our DFT code", "energy_above_hull_meV_per_atom": 0, "magnetic_order": "none"}, "notes_on_the_results": {"notes": ["At a charge of +2 it was run only without spin, between two states that have spin. So a lower state there may have been missed, and the level that skips it isn't settled.", "As the Fermi level rises through the gap, the defect's charge seems to go from +3 to +1, then 0, then −1, then −2. (+3/+1) isn't settled, and came out 0.49 eV above the valence-band top and 4.47 eV below the conduction-band bottom. It takes more than one electron at once (negative U), and there the charge +2 lies 0.67 eV higher. (+1/0) lies 0.98 eV above the valence-band top and 3.98 eV below the conduction-band bottom. (0/−1) lies 2.76 eV above the valence-band top and 2.20 eV below the conduction-band bottom. (−1/−2) lies 3.26 eV above the valence-band top and 1.69 eV below the conduction-band bottom.", "Counting from the valence-band top, the study from r²SCAN's energies, in HSE06's gap of 3.9 eV, has (+1/0) at 0.44 eV; (0/−1) at 2.22 eV; (−1/−2) at 2.30 eV. That puts (+1/0) 3.42 eV, (0/−1) 1.64 eV and (−1/−2) 1.56 eV below HSE06's conduction-band bottom.", "At a charge of −2, it has 3 Pb at 2.27 Å and 6 O at 2.56 Å. At a charge of −1, with one unpaired electron and 87% of the atoms' spin on one O, it has 6 O at 2.49 Å, 3 Pb at 2.51 Å and 2 As at 2.98 Å. At a charge of 0, it has 1 O at 1.47 Å. At a charge of +1, with one unpaired electron and 54% of the atoms' spin on one O, it has 1 O at 1.40 Å. At a charge of +3, with one unpaired electron and 62% of the atoms' spin on two O, it has 1 O at 1.28 Å, and one O atom has moved 0.9 Å off its site.", "At a charge of +3, DD-RSH-CAM leaves a force of 4.8 eV/Å, net of any in the perfect cell, on an atom, so that state might gain up to some tenths of an eV by relaxing."], "on_the_method": {"known_error": "This sort of defect wasn't checked systematically, but donors' levels deeper than 0.1 eV were 0.4 eV from measured ones on average, and anion vacancies' 0.2 eV."}}, "run_times": {"this_property": ["Our DFT code, r²SCAN DFPT permittivity and Born charges with their ground state (9 atoms, 81 k-points, further k-points of its own for the field's response): 19 s on 4 vCPUs (AMD EPYC).", "Our DFT code, RPA@r²SCAN dielectric matrix at one q-point with its ground state (9 atoms, 2×2×2 k-mesh, 1,027 empty bands, 150 eV screening cutoff): 12 s on 16 vCPUs (Intel Xeon).", "Our DFT code, DD-RSH-CAM single point (9 atoms, 4×4×4 k-mesh): 21 s on 16 vCPUs (Intel Xeon).", "Our DFT code, DD-RSH-CAM's screened stand-in single point with band energies (9 atoms, 4×4×4 k-mesh, bands at 1 k-point): 21 s on 16 vCPUs (Intel Xeon).", "Our DFT code, r²SCAN single point (9 atoms, 81 k-points): 6 s on 4 vCPUs (Intel Xeon).", "Our DFT code, HSE06 single point with band energies (9 atoms, 4×4×4 k-mesh, bands at 1 k-point): 9 s on 16 vCPUs (Intel Xeon).", "Our DFT code, r²SCAN single point with band energies (9 atoms, 6×6×6 k-mesh, bands at 4 k-points): 6 s on 4 vCPUs (Intel Xeon).", "Our DFT code, r²SCAN DFPT Γ-point phonons, permittivity and Born charges with their ground state (9 atoms, 81 k-points, further k-points of its own for the field's response): 8 s on 16 vCPUs (AMD EPYC).", "pydefect, finite-size charge corrections, 29 runs: 2 to 4 s each on 4 vCPUs, summing to 91 s.", "Its runs, timed or not, include those on the perfect crystal, and the semilocal search for the defect's structures."]}}